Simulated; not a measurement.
{"formula": "La2Al2Ge", "space_group": "Cmcm", "property": "magnetic moments under pressure", "method": {"name": "r²SCAN, from cells of slightly less and more volume with the shape and atoms relaxed, at 0 K", "program": "dft", "known_error": "In our tests of r²SCAN on three strongly magnetic metals, the net moment's fall with pressure was within 12% of the measured one in two of them, but three times too small in YFe₂, and in 29 crystals whose d ln m/d ln V was 1 or more, another meta-GGA found no magnetic order in half, and typically differed by a factor of two in the rest."}, "notes": ["The remaining notes are on the crystal's structure and ground state.", "r²SCAN can give a metal moments that are too large, or that the real one lacks, and can choose the wrong order."], "caution": "The crystal's structure or ground state is in some doubt; see the notes after the results.", "values": {"log_moment_slope_with_log_volume": -0.12, "hydrostatic_bulk_modulus_GPa": 66.7}, "structure": {"cell": {"a": 4.17, "b": 27.106, "c": 4.58}, "sites": [["La", "4c", 0, 0.0745, 0.25], ["La", "4c", 0, 0.705, 0.25], ["Al", "4c", 0, 0.3814, 0.25], ["Al", "4c", 0, 0.4766, 0.25], ["Ge", "4c", 0, 0.8268, 0.25]], "relaxed_in": "r²SCAN", "starting_structure": "a calculated one from the Materials Project"}, "ground_state": {"method": "r²SCAN", "program": "dft", "energy_above_hull_meV_per_atom": 2, "magnetic_order": "ferromagnetic", "kind_of_order_is_decided_in_this_method": false}, "notes_on_the_results": {"notes": ["With 2% less and more volume (steps of 0.02 in ln V), and the shape and atoms relaxed, in the same magnetic order, the pressure changes by +1.39 and −1.28 GPa, which is a bulk modulus of 66.7 GPa. Each 1% of volume changes a by 0.38%, b by 0.29% and c by 0.33%.", "The integral of the spin density's size, which is 0.13 μB per atom, changes by +0.22% when squeezed and by −0.25% when stretched, so d ln m/d ln V is −0.12. The net moment changes by +0.005 and −0.005 μB per formula unit.", "The remaining notes are on the crystal's structure and ground state.", "The magnetic order is undecided, since the lowest states are too close to rank with confidence."]}, "run_times": {"this_property": ["r²SCAN relaxation in a fixed cell, 6 runs (10 atoms, 432 k-points, spin-polarised): from 37 s (1 step) to 70 s (4 steps) on 16 vCPUs, summing to 4.7 min."]}}